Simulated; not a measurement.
{"fragment": "Al(N(CH3)2)2F", "formula": "AlC4H12N2F", "face": "Al₃Ti(110)", "about": "Part of a network of reactions for the thermal atomic layer deposition of Al3Ti on itself. The slab was cut from the crystal at rev-vdW-DF2's lattice (a = 3.833, c = 8.610 Å), and is 8.1 Å thick, with its lowest 57% of atoms held and Al outermost. In rev-vdW-DF2 it had the lowest surface energy of 23 endings of 9 low-index faces that aren't polar, each in its smallest cell, at chemical potentials midway between those of the film's equilibria with its two neighbouring solids. In rev-vdW-DF2's tests of this slab with Cl, CO and an adatom, a finer k-mesh than the energies' moved an energy of adsorption by up to 0.03 eV (1.9%), a wider cell (where the site was the same) by 0.007 eV (0.5%), and more held layers by 0.07 eV (4.5%), where the percentages are of those energies' mean size.", "method": "Plane-wave PAW DFT. rev-vdW-DF2 made the structures and vibrations, from starts that learned potentials proposed, and r²SCAN+rVV10, optB88-vdW and RPBE are single points on those structures. optB88-vdW is close kin to rev-vdW-DF2, so their agreement shows little, and RPBE has no dispersion, so it binds large fragments too weakly. A star marks what is adsorbed. Each fragment is alone in its cell on a clean face, where a film that grows is crowded and rough. Energies are electronic, with no zero-point energy unless they say so. The slab is Al66Ti18, with its lowest 48 atoms held, in a cell of 1.40 nm² by 25 Å, with a dipole correction. Its k-mesh is 2×2 shifted for structures and 3×3 shifted for energies, which are extrapolated from a Gaussian smearing of 0.2 eV. Each energy had a search for lower electronic states. rev-vdW-DF2's also tested for a magnet, and the other methods have spin only where it found one. Free molecules and solids were relaxed in rev-vdW-DF2 too, in cells and meshes of their own, and each method has one cutoff for them and the slab. Atoms count as bonded within 1.22 times the sum of their covalent radii plus 0.1 Å, and hollows of different stacking aren't told apart. Wavenumbers are with the slab held still, so by the reduced mass the stretch of a bond to one of its atoms is too low, by up to about half where that atom is much the lighter.", "search": "The learned potential PET-MAD relaxed 112 starts, which were made by docking it at random sites. It then tried 96 changes to the lowest. Another learned potential relaxed 144 more starts. DFT relaxed 2 of the proposed structures.", "known_errors": ["Against 9 binding energies of H, O and small molecules on Ru, Rh and Ir, derived from measurements, the mean absolute error was 0.33 eV (29% of the mean size) in rev-vdW-DF2, 0.49 (43%) in r²SCAN+rVV10, 0.33 (29%) in optB88-vdW and 0.29 (25%) in RPBE. In rev-vdW-DF2, all of them were too strong. RPBE's error is mostly that of NH₃ and two alkanes, which it binds too weakly or not at all. In rev-vdW-DF2, 7 differences between them of over 0.2 eV (0.61 on average) were 25% off, and 100% had the right sign. So rev-vdW-DF2 missed our pass mark (0.2 eV and 25%, with differences under 50% off and 85% right in sign). Trends between faces are barely tested. No measured case had a halogen, a precursor or a large ligand, or was on Mo or a compound.", "In all 26 whole reactions that were checked against tabulated enthalpies (of metal halides, carbonyls and RuO₄), all four methods put the way from the gaseous precursor to the film too far uphill, by a mean 1.6 to 1.9 eV a molecule (47% to 57% of the mean size). Their spread doesn't show this error, and how it's shared among the steps is unknown.", "A random 75 early fragments were searched again, about three times as hard and from another seed. In rev-vdW-DF2 that found a state over 0.1 eV lower (3% of a mean formation energy) in 6 of them, by at most 0.8 eV. The larger ones among them had had about 50 to 65 starts on PET-MAD, where later ones have 112."], "first_starts_that_became_something_else_on_PET-MAD": {"Al(N(CH3)2)2* + F*": 1}, "adsorption_energy_eV": {"reaction": "Al(N(CH3)2)2F(g) → Al(N(CH3)2)2F*", "rev-vdW-DF2": -2.84, "r²SCAN+rVV10": -3.08, "optB88-vdW": -2.85, "RPBE": -1.42, "range": "1.66 eV, 65% of their mean size (0.24 eV without RPBE)", "signs": "agree"}, "formation_energy_eV": {"reaction": "Al(solid) + 4 CH4(g) + 2 NH3(g) + HF(g) → Al(N(CH3)2)2F* + 5.5 H2(g)", "rev-vdW-DF2": -0.87, "r²SCAN+rVV10": -0.64, "optB88-vdW": -1.23, "RPBE": 1.56, "range": "2.79 eV, 260% of their mean size (0.59 eV without RPBE)", "signs": "differ, but only by RPBE's"}, "desorption": {"about": "Whole, by detailed balance with an ideal gas, assuming that every collision sticks with no barrier, on 15 sites a nm². It may react sooner. The adsorbate's atoms vibrate harmonically on a rigid slab, with imaginary modes and those under 50 cm⁻¹ raised to that, which understates the entropy of what is loosely bound.", "°C": [200, 300, 400], "rev-vdW-DF2_zero_point_change_on_adsorbing_eV": 0.03, "free_energy_of_adsorption_at_10_Pa_eV": {"rev-vdW-DF2": [-1.26, -0.94, -0.63], "r²SCAN+rVV10": [-1.5, -1.18, -0.87], "optB88-vdW": [-1.28, -0.96, -0.64], "RPBE": [0.16, 0.48, 0.8]}, "log10_rate_constant_per_s": {"rev-vdW-DF2": [-9.6, -4.5, -0.9], "r²SCAN+rVV10": [-12.2, -6.6, -2.7], "optB88-vdW": [-9.8, -4.6, -1.0], "RPBE": [5.5, 8.0, 9.7], "range": [17.7, 14.6, 12.4], "range_without_RPBE": [2.6, 2.1, 1.8]}}, "in_rev-vdW-DF2": {"bonded": "Al to 4 Al and 1 Ti; N to 1 Al (×2); F to 1 Al", "bonds_to_the_slab_Å": {"Al1–Ti(s)": [2.7], "Al1–Al(s)": [2.71, 2.75, 2.8, 3.14], "N6–Al(s)": [2.1], "N15–Al(s)": [2.11], "F20–Al(s)": [1.92]}, "own_bonds_Å": {"Al1–N6": 1.96, "C2–N6": 1.48, "N6–C7": 1.48, "Al1–N15": 1.97, "C11–N15": 1.48, "N15–C16": 1.48, "Al1–F20": 1.86}, "bader_charge_e": -1.27, "bader_charges_e": {"Al1": 1.45, "C2": 0.3, "N6": -1.49, "C7": 0.29, "C11": 0.29, "N15": -1.47, "C16": 0.3, "F20": -0.96}, "work_function_eV": {"clean": 4.3, "with_it": 3.57}, "d_band_centre_of_the_bonded_atoms_when_clean_eV": 1.23, "largest_move_of_a_slab_atom_Å": 0.21, "wavenumbers_cm-1": "82 90 101 119 137 157 173 183 192 214 245 248 253 266 270 291 307 353 354 404 429 465 493 534 882 892 1021 1022 1075 1077 1093 1097 1133 1136 1204 1205 1384 1385 1411 1412 1413 1417 1435 1436 1439 1440 1452 1456 2877 2882 2897 2898 2925 2944 2947 2948 2952 2969 3010 3031", "poses_and_their_eV_above_it_on_the_structures_mesh": [["Al to 4 Al and 1 Ti; N to 1 Al (×2); F to 1 Al", 0.0], ["Al to 4 Al and 1 Ti; N to 1 Al (×2)", 0.05]], "structure_Å": "Al1 0.00 0.00 1.36; C2 -0.03 2.46 2.96; H3 0.17 2.03 3.96; H4 -0.53 3.44 3.11; H5 0.93 2.65 2.46; N6 -0.88 1.56 2.16; C7 -2.14 1.31 2.89; H8 -2.79 0.64 2.32; H9 -2.67 2.26 3.08; H10 -1.93 0.83 3.87; C11 2.62 -0.38 2.61; H12 2.43 0.06 3.61; H13 3.50 -1.05 2.70; H14 2.89 0.43 1.91; N15 1.43 -1.11 2.13; C16 1.12 -2.17 3.11; H17 0.86 -1.75 4.09; H18 0.28 -2.79 2.76; H19 2.00 -2.83 3.23; F20 -1.25 -1.30 1.81; Ti(s) 0.23 0.17 -1.32; Al(s) -1.23 -2.00 0.02; Al(s) 1.60 2.27 -0.10; Al(s) 1.63 -1.88 0.18; Al(s) -1.16 2.27 0.20"}, "run_times": ["a search for a fragment's poses with the learned potential PET-MAD (104 atoms): 711 s on 16 vCPUs (Intel Xeon).", "relaxations with a learned potential, and not DFT (104 atoms): 25 s on one shared H100.", "rev-vdW-DF2 relaxation of a slab, 3 runs (84 to 104 atoms): 22 to 102 s each on 16 vCPUs (AMD EPYC).", "rev-vdW-DF2 single point on a slab, with a search for lower electronic states, 4 runs (84 to 104 atoms): 16 to 446 s each on 16 vCPUs (AMD EPYC).", "r²SCAN+rVV10 single point on a slab, with a search for lower electronic states, 2 runs (84 to 104 atoms): 87 to 306 s each on 16 vCPUs (AMD EPYC, Intel Xeon).", "optB88-vdW single point on a slab, with a search for lower electronic states, 2 runs (84 to 104 atoms): 23 to 58 s each on 16 vCPUs (AMD EPYC, Intel Xeon).", "RPBE single point on a slab, with a search for lower electronic states, 2 runs (84 to 104 atoms): 21 to 45 s each on 16 vCPUs (AMD EPYC).", "rev-vdW-DF2 force constants of an adsorbate by finite differences in the DFT code, 4 runs (104 atoms): 414 to 1,470 s each on 16 vCPUs (AMD EPYC, Intel Xeon)."]}